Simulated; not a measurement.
{"fragment": "N(CH3)2", "formula": "C2H6N", "covered_by": "Si*, 21 in the cell, or 13.7 a nm²", "face": "NbSi₂(10-12)", "about": "Part of a network of reactions for the thermal atomic layer deposition of NbSi2 on itself. The slab was cut from the crystal at rev-vdW-DF2's lattice (a = 4.810, c = 6.607 Å), and is 7.6 Å thick, with its lowest 52% of atoms held and Si outermost. In rev-vdW-DF2 it had the lowest surface energy, by only 1 to 3%, of 24 endings of 6 low-index faces that aren't polar, each in its smallest cell, at chemical potentials midway between those of the film's equilibria with its two neighbouring solids. In rev-vdW-DF2's tests of this slab with Cl, CO and an adatom, a finer k-mesh than the energies' moved an energy of adsorption by up to 0.006 eV (0.5%), a wider cell (where the site was the same) by 0.01 eV (1.0%), and more held layers by 0.03 eV (2.5%), where the percentages are of those energies' mean size.", "method": "Plane-wave PAW DFT in our DFT code. rev-vdW-DF2 made the structures and vibrations, from starts that learned potentials proposed, and r²SCAN+rVV10, optB88-vdW and RPBE are single points on those structures. optB88-vdW is close kin to rev-vdW-DF2, so their agreement shows little. RPBE has no dispersion, so it binds large fragments too weakly, to the slab and to each other. A star marks what is adsorbed. Energies are electronic, with no zero-point energy unless they say so. PET-MAD ran with D3 dispersion. The slab is Nb27Si60, with its lowest 45 atoms held, in a cell of 1.53 nm² by 27.5 Å, with a dipole correction. Its k-mesh is 2×2 shifted for structures and 3×3 shifted for energies, which are extrapolated from a Gaussian smearing of 0.2 eV. Each energy had a search for lower electronic states. rev-vdW-DF2's also tested for a magnet, and the other methods have spin only where it found one. In a bond or a structure the slab's atoms are marked (s) and the layer's (l), and z is from the slab's highest atom under the layer alone. Atoms count as bonded within 1.22 times the sum of their covalent radii plus 0.1 Å, and hollows of different stacking aren't told apart. Wavenumbers are with the slab held still, so by the reduced mass the stretch of a bond to one of its atoms is too low, by up to about half where that atom is much the lighter. The layer is held still too, so the stretch of a heavy atom's bond to one of its light atoms can be several times too low. The layer serves as the surface. Its atoms stay near their places in the lowest arrangement found in which all touch the slab, and none of the slab's moves by over about 1.8 Å. Each energy is taken against that layer alone. Whatever the equation names is added to the whole layer. Whether such a layer would form, or last at a process's temperature, isn't tested here.", "the_layer_alone_in_rev-vdW-DF2": {"copies_by_their_bonds": {"Si to 1 Nb and 1 Si": 9, "Si to 1 Si": 4, "Si to 2 Nb and 2 Si": 2, "Si to 1 Nb and 3 Si": 2, "Si to 1 Nb and 2 Si": 2, "Si to 2 Nb and 1 Si": 1, "Si to 2 Si": 1}, "contacts_of_bonding_length_between_copies": {"Si–Si": 29}}, "known_errors": ["Against 9 binding energies of H, O and small molecules on Ru, Rh and Ir, derived from measurements, the mean absolute error was 0.33 eV (29% of the mean size) in rev-vdW-DF2, 0.49 (43%) in r²SCAN+rVV10, 0.33 (29%) in optB88-vdW and 0.29 (25%) in RPBE. In rev-vdW-DF2, all of them were too strong. RPBE's error is mostly that of NH₃ and two alkanes, which it binds too weakly or not at all. In rev-vdW-DF2, 7 differences between them of over 0.2 eV (0.61 on average) were 25% off, and 100% had the right sign. So rev-vdW-DF2 missed our pass mark (0.2 eV and 25%, with differences under 50% off and 85% right in sign). Trends between faces are barely tested. No measured case had a halogen, a precursor or a large ligand, or was on Mo or a compound.", "That check is of clean faces. Among spectators only two values were checked, water's binding among O on Ru and CO's barrier to burning among O on Rh (with 0.44 of a layer, against the measured 0.5), and the mean absolute error was 0.18 eV (20% of the mean size) in rev-vdW-DF2, 0.33 (37%) in r²SCAN+rVV10, 0.18 (21%) in optB88-vdW and 0.27 (30%) in RPBE. These are too few for a pass.", "A lower arrangement may exist. A fragment that is no step's reactant has seldom had such a start.", "Of 161 random states and tops on covered faces, a search twice as long from another seed found one lower by over 0.1 eV for 29 (18%), by 1.12 eV at most, and only a higher one for 25. It found one for 1 of the 2 that had none.", "In 14 random cases with no spin in the narrower cells, VASP's r²SCAN+rVV10 gave the saddles' heights over their two ends within 0.008 eV of this program's on average (1.0% of their mean size), and 0.04 eV at worst."], "search": "The learned potential PET-MAD relaxed 112 starts, and then 64 changes to the lowest. Another learned potential relaxed the lowest again, with more starts. DFT relaxed 5 of the proposed structures.", "reaction": "2 CH4(g) + NH3(g) → N(CH3)2* + 2.5 H2(g)", "its_energy_eV": {"covered": {"rev-vdW-DF2": 0.84, "r²SCAN+rVV10": 0.93, "optB88-vdW": 0.7, "RPBE": 1.7, "range": "1.00 eV, 96% of their mean size (0.23 eV without RPBE)", "signs": "agree"}, "clean": {"rev-vdW-DF2": 0.54, "r²SCAN+rVV10": 0.69, "optB88-vdW": 0.5, "RPBE": 1.75}}, "rise_from_the_clean_face_eV": {"rev-vdW-DF2": 0.3, "r²SCAN+rVV10": 0.24, "optB88-vdW": 0.2, "RPBE": -0.05, "range": "0.35 eV, 177% of their mean size (0.10 eV without RPBE)", "signs": "differ, but only by RPBE's"}, "in_rev-vdW-DF2": {"bonded": "N to 1 Si", "bonded_on_the_clean_face": "N to 1 Nb and 1 Si", "bonds_to_the_slab_Å": {"N5–Si(l)": [1.74]}, "own_bonds_Å": {"C1–H2": 1.1, "C1–H3": 1.11, "C1–H4": 1.1, "C1–N5": 1.46, "N5–C6": 1.46, "C6–H7": 1.1, "C6–H8": 1.11, "C6–H9": 1.1}, "bader_charge_e": -0.72, "bader_charges_e": {"C1": 0.34, "H2": 0.01, "H3": -0.0, "H4": 0.01, "N5": -1.42, "C6": 0.35, "H7": 0.0, "H8": -0.0, "H9": 0.01}, "work_function_eV": {"the_layer_alone": 4.68, "with_it": 4.39}, "structure_Å": "C1 0.00 0.00 4.79; H2 -0.45 0.75 4.12; H3 -0.71 -0.85 4.87; H4 0.10 0.45 5.79; N5 1.31 -0.42 4.29; C6 1.99 -1.33 5.20; H7 2.14 -0.83 6.18; H8 1.41 -2.25 5.38; H9 2.97 -1.61 4.81; Si(l) 1.62 -0.36 2.58"}, "doubts": ["Some of these results are doubtful; see the notes after them."], "notes_on_the_results": {"doubts": ["N(CH3)2* moves distant atoms of the slab or the layer by up to 0.54 Å, so its energy may include a change of the face itself."]}, "run_times": ["a search for a fragment's layers with the learned potential PET-MAD (120 atoms): 4,608 s on 16 vCPUs (AMD EPYC).", "anneals by molecular dynamics, and relaxations with a learned potential, and not DFT (108 atoms): 109 s on one shared H100.", "relaxations with a learned potential, and not DFT, 2 runs (108 to 117 atoms): 1 to 13 s each on one shared H100.", "rev-vdW-DF2 relaxation of a slab in our DFT code, 10 runs (108 to 117 atoms): 69 to 1,602 s each on 16 vCPUs (AMD EPYC, Intel Xeon).", "rev-vdW-DF2 single point on a slab in our DFT code, with a search for lower electronic states, 4 runs (108 to 117 atoms): 25 to 449 s each on 16 vCPUs (AMD EPYC, Intel Xeon).", "a search for a fragment's poses with the learned potential PET-MAD (117 atoms): 801 s on 16 vCPUs (Intel Xeon).", "r²SCAN+rVV10 single point on a slab in our DFT code, with a search for lower electronic states, 2 runs (108 to 117 atoms): 260 to 526 s each on 16 vCPUs (AMD EPYC, Intel Xeon).", "optB88-vdW single point on a slab in our DFT code, with a search for lower electronic states, 2 runs (108 to 117 atoms): 63 to 140 s each on 16 vCPUs (AMD EPYC, Intel Xeon).", "RPBE single point on a slab in our DFT code, with a search for lower electronic states, 2 runs (108 to 117 atoms): 109 to 155 s each on 16 vCPUs (Intel Xeon).", "rev-vdW-DF2 force constants of an adsorbate by finite differences in our DFT code, 2 runs (117 atoms): 681 to 832 s each on 16 vCPUs (AMD EPYC, Intel Xeon)."]}